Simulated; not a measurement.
{"formula": "SnO2", "space_group": "P4_2/mnm", "property": "point defect", "of": {"defect": "B on O's site"}, "method": {"name": "HSE06 supercell at one k-point, with the atoms relaxed from where r²SCAN left them after a search in PBEsol, and corrected for its size, with r²SCAN's changes of energy in a larger supercell of 144 atoms", "program": "VASP 6.6.1, with our DFT code for the band gap and the permittivities, and pydefect 0.10.1 for the correction", "known_error": "This sort of defect wasn't checked systematically, but donors' levels deeper than 0.1 eV were 0.3 eV from measured ones on average, and anion vacancies' 0.5 eV; those tests had no larger supercell and no relaxation in the hybrid. This method failed a later check on impurities of many sorts, though it would have passed without the cases in Ge. It missed 11 of 52 measured levels, and we allowed at most a fifth. With each missed one put at a band edge, it was off by 17% of the gap on average, and a guess of mid-gap by 24%. That leaves out 54 more, which it hadn't settled or hadn't been run for. Of the 33 in hosts other than Ge it missed 2, and was off by 9%, against that guess's 24%."}, "notes": ["Charges from +3 to −3 were calculated, in a supercell of 72 atoms whose images lie 9.5 Å apart. There, at one mean-value k-point, away from Γ, VASP relaxed 29 defect structures with PBEsol, and then, with r²SCAN, the best at each charge that the defect held. A relaxation stops, often at its first step in the second functional, once it is predicted to gain under 4 meV more in the first or 8 meV in the second, and that gain is counted. One that runs out of steps may have up to 50 meV left. The size correction (after Kumagai and Oba) uses a static permittivity of 9.6 to 11.9 by axis.", "The remaining notes are on the crystal's structure and ground state.", "The gap of an oxide of Zn, Cd, In or tetravalent Sn in r²SCAN is often half the real one."], "caution": "Some of these results are doubtful; see the notes after them.", "structure": {"cell": {"a": 4.76, "c": 3.201}, "sites": [["Sn", "2a", 0, 0, 0], ["O", "4f", 0.3059, 0.3059, 0]], "relaxed_in": "r²SCAN", "starting_structure": "a measured one from the Crystallography Open Database"}, "values": {"host_band_gap_eV": 2.84, "stable_charges": null, "transition_levels": [{"charges": "+3/+2", "above_valence_band_eV": null, "below_conduction_band_eV": null}, {"charges": "+2/+1", "above_valence_band_eV": null, "below_conduction_band_eV": null}, {"charges": "+1/0", "above_valence_band_eV": null, "below_conduction_band_eV": null}]}, "ground_state": {"method": "r²SCAN", "program": "our DFT code", "energy_above_hull_meV_per_atom": 0, "magnetic_order": "none"}, "notes_on_the_results": {"notes": ["VASP then relaxed the perfect cell and five of the defect's structures in HSE06, on the same lattice. The perfect cell's atoms hardly moved. The valence-band top is the perfect cell's highest level, moved by r²SCAN's step from its k-point to the true top, and the gap of 2.8 eV is HSE06's by our DFT code. These values leave out spin–orbit coupling, which hardly changes the ground state's gap.", "With r²SCAN, VASP also relaxed the states that are stable or nearly so in a larger supercell, of 144 atoms whose images lie 13.5 Å apart, and corrected them likewise. That changed their energies by +0.24 eV at +3 and +0.15 eV at +2. HSE06 wasn't run in that cell, and its energies at those charges are given the same changes.", "As the Fermi level rises through the gap, the defect's charge seems to go from +3 to +2, then +1, then 0. (+3/+2) isn't settled: at a charge of +2, the study in r²SCAN, with self-interaction taken out, traps its electron, and the hybrid binds it less than that study does, and by under 0.6 eV if at all, starting from a structure from that study. (+2/+1) isn't settled: at a charge of +2, the study in r²SCAN, with self-interaction taken out, traps its electron, and the hybrid binds it less than that study does, and by under 0.6 eV if at all, starting from a structure from that study. (+1/0) isn't settled: at a charge of +1, a further electron may well be held like the one before it, but this method can't show by how much. It isn't known whether the defect can turn negative.", "Counting from the valence-band top, the study from r²SCAN's energies, in the same gap, has (+3/+2) at 2.50 eV; (+2/+1) not settled; (+1/0) not settled. That study's energy at a charge of +2 isn't plain r²SCAN's, whose self-interaction tends to spread a carrier. The trapped electron's energy is taken from its orbital, as calculated in the same structure without that carrier. Not all of that study's levels are settled.", "At a charge of +3, it has 4 O at 1.45 to 1.54 Å, where O had 3 Sn at 2.06 Å (of which 3 Sn are now 2.79 to 3.05 Å away), and lies 1.9 Å off the site, and one O atom has moved 2.8 Å towards the defect's site.", "At a charge of +1 it can rearrange, but the best such structure that was found misses being stable by 0.52 eV where it comes nearest: it has 3 O at 1.46 Å and 1 Sn at 2.21 Å, where O had 3 Sn at 2.06 Å (of which 2 Sn are now 3.12 to 4.02 Å away), and lies 2.4 Å off the site.", "The defect's own relaxation in HSE06 gained 0.09 eV at +3, 0.05 eV at +1, 0.01 eV at 0 and 0.01 eV at −1. With self-interaction taken out, the study in r²SCAN traps an electron 0.34 eV from the conduction-band bottom, at a charge of +2. Methods can differ by half an eV or more on such a carrier, even on one structure.", "These further numbers aren't settled. A state at a charge of +2 isn't counted, since a carrier is bound less than in r²SCAN with its self-interaction taken out. If it is counted, then by HSE06's own states, at +3, +2, +1, 0 and −1, (+3/+2) lies 0.08 eV inside the conduction band, (+2/+1) lies 0.12 eV inside the conduction band and (+1/0) lies 2.69 eV inside the conduction band. A level so far inside a band says little of the defect, since one of its two states is then far from the lowest at its charge. The energy of so spread an electron depends on the cell. At its one k-point, the perfect crystal's lowest empty level lies 1.02 eV above the conduction-band bottom, and the electron gains up to 0.15 eV by exchange with itself.", "No charge more positive than +3 was calculated, though it may reach one, so a level may be missing. Only the nearest neighbours are listed, so longer bonds may be left out.", "HSE06 often makes so wide a gap too narrow, by a few tenths of an eV or, in the widest, by over 2 eV, so levels may lie further from one edge or both than is given, and one just inside the true gap may be missed.", "This defect has settled charges or levels only in r²SCAN, so no other functional confirms them."]}, "run_times": {"this_property": ["Our DFT code, r²SCAN single point (6 atoms, 175 k-points): 2 s on 4 vCPUs (AMD EPYC).", "Our DFT code, HSE06 single point (6 atoms, 175 k-points): 9 s on 16 vCPUs (AMD EPYC).", "Our DFT code, r²SCAN single point with band energies (6 atoms, 250 k-points, bands at 4 k-points): 5 s on 4 vCPUs (AMD EPYC).", "Our DFT code, r²SCAN DFPT Γ-point phonons, permittivity and Born charges with their ground state (6 atoms, 192 k-points, further k-points of its own for the field's response): 4 s on one H100 GPU.", "pydefect, finite-size charge corrections, 37 runs: 1 to 4 s each on 4 vCPUs (AMD EPYC), summing to 92 s.", "Its runs, timed or not, include those on the perfect crystal, and the semilocal search for the defect's structures."]}}